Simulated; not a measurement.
{"formula": "ZnGeTeO6", "space_group": "P-31c", "property": "electric field gradients and quadrupole couplings", "method": {"name": "r²SCAN", "program": "dft", "known_error": "In our tests on 74 crystals, 83 quadrupole couplings of various elements lay typically 10% from the measured ones, and within 25% four times in five, though small ones can be far off."}, "notes": ["The gradients are for atoms at rest. Vzz is the tensor's principal value of largest size. A coupling is the size of eQVzz/h, for the isotope's tabulated quadrupole moment Q (Stone, IAEA, INDC(NDS)-0833, 2021).", "Spin–orbit coupling is left out, which can move the gradients at and beside Te. In our tests it moved some heavy elements' by next to nothing, and Bi's in Bi₂Se₃ by over half.", "The remaining notes are on the crystal's structure and ground state.", "The gap in r²SCAN is typically 20 to 30% too narrow, by our tests."], "structure": {"cell": {"a": 4.982, "c": 9.027}, "sites": [["Zn", "2b", 0, 0, 0], ["Ge", "2c", "1/3", "2/3", 0.25], ["Te", "2d", "2/3", "1/3", 0.25], ["O", "12i", -0.0048, 0.355, 0.6347]], "relaxed_in": "r²SCAN", "starting_structure": "a guess, made by putting other elements into a known structure and scaling its cell"}, "values": {"sites": {"Zn": {"Vzz_1e21_V_per_m2": -0.49, "asymmetry": 0.0, "Vzz_axis": "along c", "isotope": "67Zn", "quadrupole_coupling_size_MHz": 1.44, "highest_NQR_line_MHz": 0.432}, "Ge": {"Vzz_1e21_V_per_m2": 2.32, "asymmetry": 0.0, "isotope": "73Ge", "quadrupole_coupling_size_MHz": 11.0, "highest_NQR_line_MHz": 1.83}, "Te": {"Vzz_1e21_V_per_m2": 4.64, "asymmetry": 0.0}, "O": {"Vzz_1e21_V_per_m2": -12.1, "asymmetry": 0.6, "isotope": "17O", "quadrupole_coupling_size_MHz": 7.49, "highest_NQR_line_MHz": 2.12}}}, "ground_state": {"method": "r²SCAN", "program": "dft", "energy_above_hull_meV_per_atom": 9, "magnetic_order": "none"}, "run_times": {"this_property": ["r²SCAN single point with electric field gradients (18 atoms, 256 k-points): 13 s on 4 vCPUs (AMD EPYC)."]}}